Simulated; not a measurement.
{"formula": "TbPt4In", "space_group": "F-43m", "property": "electric field gradients and quadrupole couplings", "method": {"name": "r²SCAN", "program": "our DFT code", "known_error": "These runs use's own PAW data, which differ from the ground state's."}, "notes": ["The gradients are for atoms at rest. Vzz is the tensor's principal value of largest size.", "Spin–orbit coupling is left out, which can move the gradients at and beside Pt and In. In our tests it moved some heavy elements' by next to nothing, and Bi's in Bi₂Se₃ by over half.", "We haven't compared a gradient at Pt with measurement, so the known error doesn't cover it.", "In our tests on five metals of lanthanides with 4f in the core, each relaxed in both codes, our DFT code's and VASP's gradients at atoms other than the lanthanide and Pt differed by up to a quarter, and small ones and their asymmetries by more.", "The remaining notes are on the crystal's structure and ground state.", "Tb is calculated as trivalent, with its 4f electrons held in the core, so their moment and levels are left out. Its PAW file is pslibrary's, regenerated with an added f projector that was set by agreement with VASP.", "The ground state's values with spin–orbit coupling are our DFT code's without it, plus the changes that VASP finds in r²SCAN, since our DFT code can't add it with our PAW files that hold 4f electrons in the core."], "values": {"sites": {"Tb": {"Vzz_1e21_V_per_m2": 0.0}, "Pt": {"Vzz_1e21_V_per_m2": -31.0, "asymmetry": 0.0, "Vzz_axis": "along ⟨111⟩"}, "In": {"Vzz_1e21_V_per_m2": 0.0}}}, "structure": {"cell": {"a": 7.589}, "sites": [["Tb", "4a", 0, 0, 0], ["Pt", "16e", 0.6246, 0.6246, 0.6246], ["In", "4c", 0.25, 0.25, 0.25]], "relaxed_in": "r²SCAN", "starting_structure": "a calculated one from the Materials Project"}, "ground_state": {"method": "r²SCAN", "program": "our DFT code", "energy_above_hull_meV_per_atom": 45, "magnetic_order_without_4f_moments": "none"}, "notes_on_the_results": {"notes": ["Among the atoms of Pt, Vzz lies along 4 different directions.", "By Löwdin's projections in our DFT code, Pt's d orbitals hold 8.98 electrons, and dxy + dx²−y² − (dxz + dyz)/2 − dz² is +0.12, with z along the axis of Vzz. These counts move charge from anions to cations, so they compare only between sites with like neighbours, and to about 0.03 electron. A positive imbalance makes Vzz more positive, but uneven p orbitals, which aren't counted, often outweigh it.", "The gradient at Pt is what is left of large parts that cancel."]}, "run_times": {"this_property": ["Our DFT code, r²SCAN single point with electric field gradients (6 atoms, 15×15×15 k-mesh): 72 s on 4 vCPUs (Intel Xeon).", "Our DFT code, r²SCAN single point with electric field gradients on a coarser k-mesh as a check (6 atoms, 12×12×12 k-mesh): 41 s on 4 vCPUs (Intel Xeon).", "Our DFT code, r²SCAN single point (6 atoms, 9×9×9 k-mesh): 9 s on 4 vCPUs (AMD EPYC).", "Together these used 8.1 vCPU-minutes."]}}